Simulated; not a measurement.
{"series": "A molecule breaks one of a surface atom's bonds (the etchant: HX; the proton's relay: none; the surface: Si(111), with one H on each top Si atom; the site: 1; the bond: to *Si (a back bond); the atom's end groups: X; the atom's bonds to the solid: 3)", "what_changes": "the halogen X", "about": "These values are gathered from the members' own records, and the series may have further members that aren't given here. A pair of members is compared in the methods that have both. The methods disagree on it if two put it in opposite orders, each by more than any stated margin, and it's otherwise too close to tell if one is within that margin. Signs are counted likewise. A percentage is null where the mean size is within the margin. Agreement between methods doesn't show that they're right.", "quantities": [{"quantity": "the adsorption energy, in eV", "methods_and_checks": [{"for": ["F"], "about": "Plane-wave PAW DFT on slabs in the DFT code, with no zero-point terms. A learned potential proposed the structures, r²SCAN+rVV10 converged them, and any other method is a single point on those. Where 17 saddles from the same search were set against experiments, mostly for small molecules on silicon and metals, r²SCAN+rVV10's energy from the gas was off by 0.38 eV on average (70% of their mean size), and too low in 16. Against seven measured activation energies of eliminations from silanes, halodisilanes and germanes in the gas, r²SCAN+rVV10 with zero-point terms was off by 0.18 eV on average (8%), and missed our mark on the changes between like reactions (0.28 eV off, or about 100% of their mean size). On those molecules ωB97M-V (7%) and CCSD(T) (5%) met our marks. The highest step of one atom's removal didn't predict the measured activation energies of eight whole etches of Si and SiO₂, and missed our mark. Three of those, all by halogens or their atoms, had a stage for which no path to a stable product was found, and the other five were off by 0.8 eV on average (about 80%). RPBE has no dispersion term, so can put a state that dispersion binds, as it does a large adsorbed molecule, far too high. The methods' agreement is therefore also counted without it. A value “on a cluster” is a hybrid's on the slab, corrected to the named method on a cluster that is cut from it, and so isn't independent of that hybrid's."}, {"for": ["Cl"], "about": "Plane-wave PAW DFT on slabs in the DFT code, with no zero-point terms. A learned potential proposed the structures, r²SCAN+rVV10 converged them, and any other method is a single point on those. Where 17 saddles from the same search were set against experiments, mostly for small molecules on silicon and metals, r²SCAN+rVV10's energy from the gas was off by 0.38 eV on average (70% of their mean size), and too low in 16. Against seven measured activation energies of eliminations from silanes, halodisilanes and germanes in the gas, r²SCAN+rVV10 with zero-point terms was off by 0.18 eV on average (8%), and missed our mark on the changes between like reactions (0.28 eV off, or about 100% of their mean size). On those molecules ωB97M-V (7%) and CCSD(T) (5%) met our marks. The highest step of one atom's removal didn't predict the measured activation energies of eight whole etches of Si and SiO₂, and missed our mark. Three of those, all by halogens or their atoms, had a stage for which no path to a stable product was found, and the other five were off by 0.8 eV on average (about 80%). RPBE has no dispersion term, so can put a state that dispersion binds, as it does a large adsorbed molecule, far too high. The methods' agreement is therefore also counted without it."}], "members": [{"member": "F", "r²SCAN+rVV10": -0.29, "CCSD(T) on a cluster": -0.26, "HSE06-D3(BJ)": -0.27, "rev-vdW-DF2": -0.27, "RPBE": -0.09, "ωB97M-V": -0.27}, {"member": "Cl", "note": "Its own record lists a doubt.", "r²SCAN+rVV10": -0.18, "HSE06-D3(BJ)": -0.22, "rev-vdW-DF2": -0.18, "RPBE": 0.01, "ωB97M-V": -0.18}], "agreement": {"margin": 0.03, "all methods but CCSD(T) on a cluster and RPBE": {"on_each_member's_sign": {"agree": 2, "disagree": 0}, "on_each_pair's_order": {"agree": 1, "disagree": 0}}, "all methods": {"on_each_member's_sign": {"agree": 1, "disagree": 0, "too_close_to_tell": 1}, "on_each_pair's_order": {"agree": 1, "disagree": 0}}, "HSE06-D3(BJ) against r²SCAN+rVV10": {"on_each_member's_sign": {"agree": 2, "disagree": 0}, "on_each_pair's_order": {"agree": 1, "disagree": 0}, "mean_difference": -0.01, "mean_absolute_difference_as_percent_of_the_mean_size": 12.8, "mean_absolute_difference_in_changes_between_members_as_percent_of_their_mean_size": 54.5}, "rev-vdW-DF2 against r²SCAN+rVV10": {"on_each_member's_sign": {"agree": 2, "disagree": 0}, "on_each_pair's_order": {"agree": 1, "disagree": 0}, "mean_difference": 0.01, "mean_absolute_difference_as_percent_of_the_mean_size": 4.3, "mean_absolute_difference_in_changes_between_members_as_percent_of_their_mean_size": 18.2}, "ωB97M-V against r²SCAN+rVV10": {"on_each_member's_sign": {"agree": 2, "disagree": 0}, "on_each_pair's_order": {"agree": 1, "disagree": 0}, "mean_difference": 0.01, "mean_absolute_difference_as_percent_of_the_mean_size": 4.3, "mean_absolute_difference_in_changes_between_members_as_percent_of_their_mean_size": 18.2}, "RPBE against r²SCAN+rVV10": {"on_each_member's_sign": {"agree": 1, "disagree": 0, "too_close_to_tell": 1}, "on_each_pair's_order": {"agree": 1, "disagree": 0}, "mean_difference": 0.195, "mean_absolute_difference_as_percent_of_the_mean_size": 83.0, "mean_absolute_difference_in_changes_between_members_as_percent_of_their_mean_size": 9.1}}}, {"quantity": "the reaction energy, in eV", "methods_and_checks": [{"for": ["F"], "about": "Plane-wave PAW DFT on slabs in the DFT code, with no zero-point terms. A learned potential proposed the structures, r²SCAN+rVV10 converged them, and any other method is a single point on those. Where 17 saddles from the same search were set against experiments, mostly for small molecules on silicon and metals, r²SCAN+rVV10's energy from the gas was off by 0.38 eV on average (70% of their mean size), and too low in 16. Against seven measured activation energies of eliminations from silanes, halodisilanes and germanes in the gas, r²SCAN+rVV10 with zero-point terms was off by 0.18 eV on average (8%), and missed our mark on the changes between like reactions (0.28 eV off, or about 100% of their mean size). On those molecules ωB97M-V (7%) and CCSD(T) (5%) met our marks. The highest step of one atom's removal didn't predict the measured activation energies of eight whole etches of Si and SiO₂, and missed our mark. Three of those, all by halogens or their atoms, had a stage for which no path to a stable product was found, and the other five were off by 0.8 eV on average (about 80%). RPBE has no dispersion term, so can put a state that dispersion binds, as it does a large adsorbed molecule, far too high. The methods' agreement is therefore also counted without it. A value “on a cluster” is a hybrid's on the slab, corrected to the named method on a cluster that is cut from it, and so isn't independent of that hybrid's."}, {"for": ["Cl"], "about": "Plane-wave PAW DFT on slabs in the DFT code, with no zero-point terms. A learned potential proposed the structures, r²SCAN+rVV10 converged them, and any other method is a single point on those. Where 17 saddles from the same search were set against experiments, mostly for small molecules on silicon and metals, r²SCAN+rVV10's energy from the gas was off by 0.38 eV on average (70% of their mean size), and too low in 16. Against seven measured activation energies of eliminations from silanes, halodisilanes and germanes in the gas, r²SCAN+rVV10 with zero-point terms was off by 0.18 eV on average (8%), and missed our mark on the changes between like reactions (0.28 eV off, or about 100% of their mean size). On those molecules ωB97M-V (7%) and CCSD(T) (5%) met our marks. The highest step of one atom's removal didn't predict the measured activation energies of eight whole etches of Si and SiO₂, and missed our mark. Three of those, all by halogens or their atoms, had a stage for which no path to a stable product was found, and the other five were off by 0.8 eV on average (about 80%). RPBE has no dispersion term, so can put a state that dispersion binds, as it does a large adsorbed molecule, far too high. The methods' agreement is therefore also counted without it."}], "members": [{"member": "F", "r²SCAN+rVV10": -0.65, "CCSD(T) on a cluster": -0.55, "HSE06-D3(BJ)": -0.42, "rev-vdW-DF2": -0.51, "RPBE": -0.04, "ωB97M-V": -0.66}, {"member": "Cl", "note": "Its own record lists a doubt.", "r²SCAN+rVV10": 0.24, "HSE06-D3(BJ)": 0.26, "rev-vdW-DF2": 0.25, "RPBE": 0.86, "ωB97M-V": 0.14}], "agreement": {"margin": 0.03, "all methods but CCSD(T) on a cluster and RPBE": {"on_each_member's_sign": {"agree": 2, "disagree": 0}, "on_each_pair's_order": {"agree": 1, "disagree": 0}}, "all methods": {"on_each_member's_sign": {"agree": 2, "disagree": 0}, "on_each_pair's_order": {"agree": 1, "disagree": 0}}, "HSE06-D3(BJ) against r²SCAN+rVV10": {"on_each_member's_sign": {"agree": 2, "disagree": 0}, "on_each_pair's_order": {"agree": 1, "disagree": 0}, "mean_difference": 0.125, "mean_absolute_difference_as_percent_of_the_mean_size": 28.1, "mean_absolute_difference_in_changes_between_members_as_percent_of_their_mean_size": 23.6}, "rev-vdW-DF2 against r²SCAN+rVV10": {"on_each_member's_sign": {"agree": 2, "disagree": 0}, "on_each_pair's_order": {"agree": 1, "disagree": 0}, "mean_difference": 0.075, "mean_absolute_difference_as_percent_of_the_mean_size": 16.9, "mean_absolute_difference_in_changes_between_members_as_percent_of_their_mean_size": 14.6}, "ωB97M-V against r²SCAN+rVV10": {"on_each_member's_sign": {"agree": 2, "disagree": 0}, "on_each_pair's_order": {"agree": 1, "disagree": 0}, "mean_difference": -0.055, "mean_absolute_difference_as_percent_of_the_mean_size": 12.4, "mean_absolute_difference_in_changes_between_members_as_percent_of_their_mean_size": 10.1}, "RPBE against r²SCAN+rVV10": {"on_each_member's_sign": {"agree": 2, "disagree": 0}, "on_each_pair's_order": {"agree": 1, "disagree": 0}, "mean_difference": 0.615, "mean_absolute_difference_as_percent_of_the_mean_size": 138.2, "mean_absolute_difference_in_changes_between_members_as_percent_of_their_mean_size": 1.1}}}]}